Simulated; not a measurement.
{"formula": "SrCu2GeS4", "space_group": "P3_221", "property": "piezoelectric response", "method": {"name": "r²SCAN, from the Berry phases and stresses of strained cells, the Born charges and the vibrations at Γ, at 0 K", "program": "our DFT code", "known_error": "In our tests of r²SCAN on three crystals like wurtzite, d₃₃ was 2 to 20% from the measured one, and a soft crystal's coefficients, or those whose electrons' and atoms' parts largely cancel, can be much further off."}, "notes": ["The coefficients are the independent ones of one domain, in Voigt's notation, with x along a and y in the plane of a and b. e is for a held strain, and d for a free crystal. Both change sign in the inverted crystal.", "The remaining notes are on the crystal's structure and ground state.", "r²SCAN puts Cu's and Ag's filled d levels too high, so such a compound's gap is typically 0.6 to 1.1 eV too narrow, and can close."], "caution": "Some of these results are doubtful; see the notes after them.", "values": {"largest_longitudinal_e_C_per_m2": 0.08, "largest_longitudinal_d_pC_per_N": 1.2, "largest_shear_d_pC_per_N": 2.5, "size_of_hydrostatic_d_pC_per_N": 0.0, "largest_longitudinal_g_mV_m_per_N": 12.0, "largest_thickness_coupling_k2_percent": 0.1, "largest_shear_thickness_coupling_k2_percent": 0.2, "largest_clamped_film_e31f_C_per_m2": 0.12, "largest_harvesting_figure_GPa": 0.14, "e_C_per_m2": {"e11": 0.08, "e14": 0.03}, "d_pC_per_N": {"d11": 1.2, "d14": 1.1}, "elastic_constants_GPa": {"C11": 107, "C12": 40.4, "C13": 43.8, "C33": 114, "C44": 32.2, "C14": -1.6}}, "structure": {"cell": {"a": 6.138, "c": 15.208}, "sites": [["Sr", "3a", 0.4454, 0, "2/3"], ["Cu", "6c", 0.0752, 0.4237, 0.5782], ["Ge", "3b", 0.2854, 0, "1/6"], ["S", "6c", 0.0371, 0.5277, 0.948], ["S", "6c", 0.1022, 0.7674, 0.5022]], "relaxed_in": "r²SCAN", "starting_structure": "a measured one from the Crystallography Open Database"}, "ground_state": {"method": "r²SCAN", "program": "our DFT code", "energy_above_hull_meV_per_atom": 0, "magnetic_order": "none"}, "notes_on_the_results": {"notes": ["The longitudinal e is largest in size along a, at +0.08 C/m². Of that, −0.28 comes from the electrons with the atoms held, and +0.36 from the atoms' shifts.", "A plate's most nearly longitudinal thickness vibration has a coupling k² of up to 0.1%, with the plate's normal along a. Along it, the static permittivity with the cell held is 11.0, and the stiffness against stretching is 107 GPa. A shear thickness vibration's k² is up to 0.2%, with the normal along (x, y, z) = (0.00, 0.98, 0.22). Its motion is along (x, y, z) = (1.00, 0.00, 0.00), with an e of 0.08 C/m² in size and a stiffness at zero field of 32.8 GPa. The static permittivity along that normal is 11.0.", "In a film that its substrate holds in the plane, the transverse coefficient e₃₁,f, which is the charge on its faces for a stretch in the plane, is up to 0.12 C/m² in size, with the film's normal along a. With that normal, e₃₁,f is −0.12 C/m² for a stretch along (x, y, z) = (0.00, 0.94, −0.35), against −0.02 for one across that. Of the −0.12, +0.33 comes from the electrons with the atoms held, and −0.45 from the atoms' shifts. The harvesting figure e₃₁,f²/ε is up to 0.14 GPa, with the normal along a, where the film's relative permittivity is 11.1.", "In size, the largest longitudinal d is 1.2 pC/N, along a. The largest voltage coefficient g of a plate with electrodes on its faces, which is d over the free crystal's permittivity, both along its normal, is 12.0 mV m/N, along a. The largest shear coefficient of any cut is 2.5 pC/N in size, with the field along (x, y, z) = (0.00, 0.98, 0.22), and the shear in a plane that contains the field. The crystal isn't polar, so an equal pressure on all sides gives no polarisation.", "No total e here reaches 0.1 C/m², and two programs' values can differ by 0.02 C/m², so e and the figures that follow from it are rough.", "The remaining notes are on the crystal's structure and ground state.", "The crystal's relaxation began in space group P3_2 with 24 atoms in the primitive cell, and ended within 0.03 Å of the higher symmetry of space group P3_221.", "An estimate puts this formula's other structure higher. It rests on a stored DFT result in ABINIT's r²SCAN, shifted by a fit to the scale of our DFT code's r²SCAN. Only the shift depends on a structure that a learned potential relaxed."]}, "run_times": {"this_property": ["Our DFT code, r²SCAN DFPT Γ-point phonons, permittivity and Born charges with their ground state (24 atoms, 36 k-points, further k-points of its own for the field's response): 4.0 min on 16 vCPUs (Intel Xeon).", "Our DFT code, r²SCAN single point with Berry-phase polarisation (24 atoms, 108 k-points): 4.0 min on 4 vCPUs (AMD EPYC 9R45).", "Our DFT code, r²SCAN single point with Berry-phase polarisation, 3 runs (24 atoms, 108 k-points): 2.2 to 6.0 min each on 16 vCPUs, summing to 12 min.", "Our DFT code, r²SCAN single point with Berry-phase polarisation (24 atoms, 108 k-points): 19 s on one H100 GPU.", "Together these used 4.5 vCPU-hours and 19 s of an H100."]}}